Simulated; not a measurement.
{"formula": "Zn2MoO4(SeO3)", "space_group": "P2_1", "property": "piezoelectric response", "method": {"name": "r²SCAN, from the Berry phases and stresses of strained cells, the Born charges and the vibrations at Γ, at 0 K", "program": "dft", "known_error": "In our tests of r²SCAN on three crystals like wurtzite, d₃₃ was 2 to 20% from the measured one, and a soft crystal's coefficients, or those whose electrons' and atoms' parts largely cancel, can be much further off."}, "notes": ["The coefficients are the independent ones of one domain, in Voigt's notation, with x along a and y in the plane of a and b. e is for a held strain, and d for a free crystal.", "The remaining notes are on the crystal's structure and ground state.", "In a wide-gap oxide of Ti, V, Nb, Ta, Mo or W, the gap in r²SCAN is typically 0 to 15% below the measured edge of absorption, by our tests."], "values": {"largest_longitudinal_e_C_per_m2": 0.39, "largest_longitudinal_d_pC_per_N": 10.2, "largest_shear_d_pC_per_N": 11.6, "size_of_hydrostatic_d_pC_per_N": 6.1, "largest_longitudinal_g_mV_m_per_N": 125, "largest_thickness_coupling_k2_percent": 3.5, "largest_shear_thickness_coupling_k2_percent": 3.5, "largest_clamped_film_e31f_C_per_m2": 0.31, "largest_harvesting_figure_GPa": 1.2, "e_C_per_m2": {"e14": 0.11, "e16": 0.01, "e21": 0.01, "e22": -0.39, "e23": -0.08, "e25": 0.05, "e34": -0.07, "e36": 0.14}, "d_pC_per_N": {"d14": 4.0, "d16": 0.2, "d21": 2.6, "d22": -10.2, "d23": 1.4, "d25": 3.7, "d34": -2.5, "d36": 5.2}, "elastic_constants_GPa": {"C11": 116, "C12": 35.7, "C13": 46.3, "C22": 52.8, "C23": 32.1, "C33": 66.0, "C44": 27.1, "C55": 18.8, "C66": 27.3, "C15": 1.1, "C25": 3.2, "C35": 9.2, "C46": 0.5}}, "structure": {"cell": {"a": 5.146, "b": 8.321, "c": 7.228, "beta": 98.66}, "sites": [["Zn", "2a", 0.0345, 0, 0.2726], ["Zn", "2a", 0.4394, 0.1767, 0.9853], ["Mo", "2a", 0.4272, 0.665, 0.4836], ["Se", "2a", 0.0391, 0.8783, 0.8854], ["O", "2a", 0.1664, 0.3426, 0.9512], ["O", "2a", 0.2043, 0.6993, 0.8799], ["O", "2a", 0.2206, 0.514, 0.5517], ["O", "2a", 0.2522, 0.846, 0.4498], ["O", "2a", 0.2594, 0.9773, 0.0489], ["O", "2a", 0.2946, 0.1869, 0.338], ["O", "2a", 0.478, 0.109, 0.7327]], "relaxed_in": "r²SCAN", "starting_structure": "a measured one from the Crystallography Open Database"}, "ground_state": {"method": "r²SCAN", "program": "dft", "energy_above_hull_meV_per_atom": 0, "magnetic_order": "none"}, "notes_on_the_results": {"notes": ["The longitudinal e is largest in size along b, at −0.39 C/m². Of that, +0.09 comes from the electrons with the atoms held, and −0.48 from the atoms' shifts, to which the vibration at 179 cm⁻¹ (46% Zn and 41% O, by kinetic energy) gives −0.24.", "A plate's most nearly longitudinal thickness vibration has a coupling k² of up to 3.5%, with the plate's normal along b. Along it, the static permittivity with the cell held is 8.7, and the stiffness against stretching is 53 GPa. A shear thickness vibration's k² is up to 3.5%, with the normal along (x, y, z) = (0.43, 0.88, 0.19). Its motion is along (x, y, z) = (−0.57, 0.68, −0.47), with an e of 0.23 C/m² in size and a stiffness at zero field of 19.2 GPa. The static permittivity along that normal is 8.7.", "In a film that its substrate holds in the plane, the transverse coefficient e₃₁,f, which is the charge on its faces for a stretch in the plane, is up to 0.31 C/m² in size, with the film's normal along b. With that normal, e₃₁,f is +0.31 C/m² for a stretch along (x, y, z) = (0.90, 0.00, 0.44), against +0.12 for one across that. Of the +0.31, −0.20 comes from the electrons with the atoms held, and +0.51 from the atoms' shifts. The harvesting figure e₃₁,f²/ε is up to 1.2 GPa, with the normal along b, where the film's relative permittivity is 9.1.", "In size, the largest longitudinal d is 10.2 pC/N, along b. The largest voltage coefficient g of a plate with electrodes on its faces, which is d over the free crystal's permittivity, both along its normal, is 125 mV m/N, along b. The largest shear coefficient of any cut is 11.6 pC/N in size, with the field along (x, y, z) = (0.43, 0.84, 0.34), and the shear in a plane that contains the field. The hydrostatic coefficient, which is the polarisation that an equal pressure on all sides gives, is 6.1 pC/N in size. For a field along the polar axis, in whichever sense gives the larger result, the least of the three principal strain coefficients is −4.0 pC/N."]}, "run_times": {"this_property": ["r²SCAN DFPT Γ-point phonons, permittivity and Born charges with their ground state (22 atoms, 36 k-points, further k-points of its own for the field's response): 1.8 min on 16 vCPUs (AMD EPYC).", "r²SCAN single point with Berry-phase polarisation, 5 runs (22 atoms, 60 k-points): 1.7 to 1.8 min each on 4 vCPUs (AMD EPYC), summing to 8.7 min.", "r²SCAN single point with Berry-phase polarisation, 4 runs (22 atoms, 60 k-points): 54 to 83 s each on 16 vCPUs (AMD EPYC), summing to 4.2 min.", "Together these used 2.2 vCPU-hours."]}}